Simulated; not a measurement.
{"formula": "C5H10Cl2O2", "space_group": "Cc", "property": "spin–orbit splittings at the band edges", "method": {"name": "r²SCAN with spin–orbit coupling", "program": "dft", "known_error": "In our tests on 11 semiconductors with no atom heavier than tellurium, r²SCAN's split-off energies were typically 5% under the measured ones (in Carrier and Wei, arXiv:cond-mat/0403409), while its gaps are usually too narrow, and its spin splittings have had only one test against measurement (Sakano et al., arXiv:1205.3005)."}, "notes": ["The bands, and so the gap, were made self-consistent with spin–orbit coupling, with no atom moved.", "Coordinates of k are in the reciprocal axes of the conventional cell.", "The remaining notes are on the crystal's structure and ground state.", "In a crystal of molecules, the gap in r²SCAN+rVV10 was typically 35 to 45% narrower than by G₀W₀ in our tests."], "structure": {"cell": {"a": 6.068, "b": 18.965, "c": 6.356, "beta": 98.61}, "sites": [["C", "4a", 0, 0.0746, 0], ["C", "4a", 0.0008, 0.2017, 0.1127], ["C", "4a", 0.1442, 0.1367, 0.0881], ["C", "4a", 0.2621, 0.1168, 0.3102], ["C", "4a", 0.315, 0.1557, 0.9428], ["H", "4a", 0.1015, 0.0282, -0.017], ["H", "4a", 0.1094, 0.2462, 0.1685], ["H", "4a", 0.1428, 0.1013, 0.4137], ["H", "4a", 0.1973, 0.3057, 0.6824], ["H", "4a", 0.228, 0.1733, 0.7884], ["H", "4a", 0.3613, 0.1611, 0.3808], ["H", "4a", 0.3757, 0.4376, 0.6019], ["H", "4a", 0.4143, 0.1093, 0.9164], ["H", "4a", 0.4081, 0.2847, 0.4566], ["H", "4a", 0.4198, 0.2536, 0.9505], ["O", "4a", 0.3504, 0.3107, 0.7607], ["O", "4a", 0.4591, 0.2103, 1.0356], ["Cl", "4a", 0.3463, 0.4084, 0.239], ["Cl", "4a", 0.4531, 0.0445, 0.3047]], "relaxed_in": "r²SCAN+rVV10", "starting_structure": "a measured one from the Crystallography Open Database"}, "values": {"r²SCAN_gap_without_the_coupling_eV": 5.98, "r²SCAN_gap_with_the_coupling_eV": 5.97, "valence_top_at": "zone-boundary point k = (0, 1, 0)", "conduction_bottom_at": "near k = (0.25, 0, 0.23)", "valence_spin_splitting_meV": 0, "valence_spin_splitting_coefficient_α_eV_Å": "under 0.05", "conduction_spin_splitting_meV": 1}, "ground_state": {"method": "r²SCAN+rVV10", "program": "dft", "energy_above_hull_meV_per_atom": 173, "magnetic_order": "none"}, "notes_on_the_results": {"notes": ["Without the coupling, neither edge is a threefold level that lies clear of the other bands, so no split-off energy is given.", "Spins at the valence edge: the band's two branches lie within 1 meV of each other. Near the zone-boundary point k = (0, 1, 0) they have no splitting that is linear in k, or one with a coefficient under 0.05 eV Å. The fit gives about 0.042, which is too small to be resolved here.", "Spins at the conduction edge: the band's two branches lie 1.2 meV apart. The edge is a valley away from the k-points at which time reversal makes them meet, so it has no linear coefficient.", "The remaining notes are on the crystal's structure and ground state.", "Its volume ends 6% smaller than in the measured structure from which it began. The calculation leaves out thermal and zero-point expansion."]}, "run_times": {"this_property": ["r²SCAN single point (38 atoms, 36 k-points): 20 s on 4 vCPUs (AMD EPYC).", "r²SCAN single point (38 atoms, 108 k-points): 14 s on 16 vCPUs (AMD EPYC).", "r²SCAN single point with band energies, 3 runs (38 atoms, 36 k-points): from 12 s (bands at 66 k-points) to 14 s (bands at 34 k-points) on 16 vCPUs (AMD EPYC), summing to 40 s.", "r²SCAN+SOC single point with band energies (38 atoms, 36 k-points, with a search for the band edges over many further k-points): 68 s on 16 vCPUs (AMD EPYC).", "Together these used 34 vCPU-minutes."]}}